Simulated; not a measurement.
{"formula": "K3CdBr5", "space_group": "I4/mcm", "property": "band gap", "method": {"name": "HSE06, without phonons or spin–orbit coupling, but for the values that name the coupling", "program": "dft", "known_error": "In our tests on 31 oxides and halides of Zn, Cd, Ga, In, Ge, Sn or Sb, HSE06's gap was nearly always narrower than the measured one, by 0.55 eV on average."}, "notes": ["Coordinates of k are in the reciprocal axes of the conventional cell."], "values": {"band_gap_eV": 3.96, "gap_type": "indirect", "valence_top_at": "zone-boundary point k = (0, 0, 1)", "conduction_bottom_at": "Γ", "least_direct_gap_eV": 4.06, "least_direct_gap_at": "Γ", "band_gap_with_spin_orbit_eV": 3.92}, "structure": {"cell": {"a": 8.643, "c": 15.572}, "sites": [["K", "4a", 0, 0, 0.25], ["K", "8h", 0.1519, 0.6519, 0], ["Cd", "4b", 0, 0.5, 0.25], ["Br", "4c", 0, 0, 0], ["Br", "16l", 0.1631, 0.6631, 0.3552]], "relaxed_in": "r²SCAN+rVV10", "starting_structure": "a calculated one from the Alexandria database"}, "ground_state": {"method": "r²SCAN+rVV10", "program": "dft", "energy_above_hull_meV_per_atom": 47, "band_gap_eV": 3.29, "magnetic_order": "none"}, "notes_on_the_results": {"notes": ["The gap with spin–orbit coupling is HSE06's, less the 0.04 eV that the coupling takes from the gap in r²SCAN on this structure."]}, "run_times": {"this_property": ["HSE06 single point with band energies (18 atoms, 16 k-points, bands at 2 k-points): 23 s on 16 vCPUs (Intel Xeon).", "r²SCAN single point, 2 runs (18 atoms): 6 s (16 k-points) and 15 s (75 k-points) on 4 vCPUs (Intel Xeon).", "r²SCAN single point with band energies (18 atoms, 16 k-points, bands at 38 k-points): 16 s on 16 vCPUs (Intel Xeon).", "r²SCAN single point with band energies, 2 runs (18 atoms, 16 k-points): 12 s (bands at 6 k-points) and 13 s (bands at 12 k-points) on 4 vCPUs (Intel Xeon).", "r²SCAN+SOC single point with band energies (18 atoms, 16 k-points, with a search for the band edges over many further k-points): 29 s on 16 vCPUs (Intel Xeon).", "Together these used 21 vCPU-minutes.", "Of these, the runs added for a study of the band edges with spin–orbit coupling (methods run: r²SCAN, r²SCAN+SOC) used 15 vCPU-minutes.", "A calculation may also rest on runs that weren't added for it."]}}